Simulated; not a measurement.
{"series": "recombinative desorption, as the cover of the other sites changes (reaction: H* + H* → H₂(g); crystal: Si₀.₂₅Ge₀.₇₅; face: (001)-2×1; at neighbouring atoms of two dimers in one row (Si–H and Si–H))", "what_changes": "the cover of the other sites", "about": "These values are gathered from the members' own records, and the series may have further members that aren't given here. A pair of members is compared in the methods that have both. The methods disagree on it if two put it in opposite orders, each by more than any stated margin, and it's otherwise too close to tell if one is within that margin. Signs are counted likewise. A percentage is null where the mean size is within the margin. Agreement between methods doesn't show that they're right.", "quantities": [{"quantity": "the barrier from the lowest earlier minimum on the surface to the saddle, in eV", "methods_and_checks": ["Plane-wave PAW DFT on slabs in the DFT code, with no zero-point terms. A learned potential proposed the structures, r²SCAN+rVV10 converged them, and any other method is a single point on those. This sort of step missed our check against measurements. Against 6 measured barriers to the desorption of H₂ from Si, Ge and diamond, and of HCl and HBr from Ge, with zero-point terms added and the lowest of our mechanisms for each, r²SCAN+rVV10 was off by 0.33 eV on average (15% of their mean size), and too high in 4. On the same structures the error was 0.34 eV (15%) in HSE06-D3(BJ), 0.43 eV (19%) in rev-vdW-DF2, 0.49 eV (21%) in RPBE. Of 8 differences over 0.3 eV between those cases, r²SCAN+rVV10 had the right sign in 8, and was off by 0.63 eV (39%) on average. Most of the references rest on desorption peaks with an assumed prefactor, and are uncertain by about 15%. The largest misses, on diamond, are each for one mechanism. RPBE has no dispersion term, so can put a state that dispersion binds, as it does a large adsorbed molecule, far too high. The methods' agreement is therefore also counted without it."], "members": [{"member": "H", "r²SCAN+rVV10": 2.38, "HSE06-D3(BJ)": 2.36, "rev-vdW-DF2": 2.09, "RPBE": 2.15}, {"member": "none", "r²SCAN+rVV10": 2.08, "HSE06-D3(BJ)": 2.02, "rev-vdW-DF2": 1.84, "RPBE": 1.87}], "agreement": {"margin": 0.03, "all methods but RPBE": {"on_each_member's_sign": {"agree": 2, "disagree": 0}, "on_each_pair's_order": {"agree": 1, "disagree": 0}}, "all methods": {"on_each_member's_sign": {"agree": 2, "disagree": 0}, "on_each_pair's_order": {"agree": 1, "disagree": 0}}, "HSE06-D3(BJ) against r²SCAN+rVV10": {"on_each_member's_sign": {"agree": 2, "disagree": 0}, "on_each_pair's_order": {"agree": 1, "disagree": 0}, "mean_difference": -0.04, "mean_absolute_difference_as_percent_of_the_mean_size": 1.8, "mean_absolute_difference_in_changes_between_members_as_percent_of_their_mean_size": 13.3}, "rev-vdW-DF2 against r²SCAN+rVV10": {"on_each_member's_sign": {"agree": 2, "disagree": 0}, "on_each_pair's_order": {"agree": 1, "disagree": 0}, "mean_difference": -0.265, "mean_absolute_difference_as_percent_of_the_mean_size": 11.9, "mean_absolute_difference_in_changes_between_members_as_percent_of_their_mean_size": 16.7}, "RPBE against r²SCAN+rVV10": {"on_each_member's_sign": {"agree": 2, "disagree": 0}, "on_each_pair's_order": {"agree": 1, "disagree": 0}, "mean_difference": -0.22, "mean_absolute_difference_as_percent_of_the_mean_size": 9.9, "mean_absolute_difference_in_changes_between_members_as_percent_of_their_mean_size": 6.7}}}, {"quantity": "the largest rise on the whole way from the reactants to the products, any desorption included, in eV", "methods_and_checks": ["Plane-wave PAW DFT on slabs in the DFT code, with no zero-point terms. A learned potential proposed the structures, r²SCAN+rVV10 converged them, and any other method is a single point on those. This sort of step missed our check against measurements. Against 6 measured barriers to the desorption of H₂ from Si, Ge and diamond, and of HCl and HBr from Ge, with zero-point terms added and the lowest of our mechanisms for each, r²SCAN+rVV10 was off by 0.33 eV on average (15% of their mean size), and too high in 4. On the same structures the error was 0.34 eV (15%) in HSE06-D3(BJ), 0.43 eV (19%) in rev-vdW-DF2, 0.49 eV (21%) in RPBE. Of 8 differences over 0.3 eV between those cases, r²SCAN+rVV10 had the right sign in 8, and was off by 0.63 eV (39%) on average. Most of the references rest on desorption peaks with an assumed prefactor, and are uncertain by about 15%. The largest misses, on diamond, are each for one mechanism. RPBE has no dispersion term, so can put a state that dispersion binds, as it does a large adsorbed molecule, far too high. The methods' agreement is therefore also counted without it."], "members": [{"member": "H", "r²SCAN+rVV10": 2.38, "HSE06-D3(BJ)": 2.36, "rev-vdW-DF2": 2.22, "RPBE": 2.15}, {"member": "none", "r²SCAN+rVV10": 2.08, "HSE06-D3(BJ)": 2.02, "rev-vdW-DF2": 1.84, "RPBE": 1.87}], "agreement": {"margin": 0.03, "all methods but RPBE": {"on_each_member's_sign": {"agree": 2, "disagree": 0}, "on_each_pair's_order": {"agree": 1, "disagree": 0}}, "all methods": {"on_each_member's_sign": {"agree": 2, "disagree": 0}, "on_each_pair's_order": {"agree": 1, "disagree": 0}}, "HSE06-D3(BJ) against r²SCAN+rVV10": {"on_each_member's_sign": {"agree": 2, "disagree": 0}, "on_each_pair's_order": {"agree": 1, "disagree": 0}, "mean_difference": -0.04, "mean_absolute_difference_as_percent_of_the_mean_size": 1.8, "mean_absolute_difference_in_changes_between_members_as_percent_of_their_mean_size": 13.3}, "rev-vdW-DF2 against r²SCAN+rVV10": {"on_each_member's_sign": {"agree": 2, "disagree": 0}, "on_each_pair's_order": {"agree": 1, "disagree": 0}, "mean_difference": -0.2, "mean_absolute_difference_as_percent_of_the_mean_size": 9.0, "mean_absolute_difference_in_changes_between_members_as_percent_of_their_mean_size": 26.7}, "RPBE against r²SCAN+rVV10": {"on_each_member's_sign": {"agree": 2, "disagree": 0}, "on_each_pair's_order": {"agree": 1, "disagree": 0}, "mean_difference": -0.22, "mean_absolute_difference_as_percent_of_the_mean_size": 9.9, "mean_absolute_difference_in_changes_between_members_as_percent_of_their_mean_size": 6.7}}}, {"quantity": "the reaction energy, in eV", "methods_and_checks": ["Plane-wave PAW DFT on slabs in the DFT code, with no zero-point terms. A learned potential proposed the structures, r²SCAN+rVV10 converged them, and any other method is a single point on those. This sort of step missed our check against measurements. Against 6 measured barriers to the desorption of H₂ from Si, Ge and diamond, and of HCl and HBr from Ge, with zero-point terms added and the lowest of our mechanisms for each, r²SCAN+rVV10 was off by 0.33 eV on average (15% of their mean size), and too high in 4. On the same structures the error was 0.34 eV (15%) in HSE06-D3(BJ), 0.43 eV (19%) in rev-vdW-DF2, 0.49 eV (21%) in RPBE. Of 8 differences over 0.3 eV between those cases, r²SCAN+rVV10 had the right sign in 8, and was off by 0.63 eV (39%) on average. Most of the references rest on desorption peaks with an assumed prefactor, and are uncertain by about 15%. The largest misses, on diamond, are each for one mechanism. RPBE has no dispersion term, so can put a state that dispersion binds, as it does a large adsorbed molecule, far too high. The methods' agreement is therefore also counted without it."], "members": [{"member": "H", "r²SCAN+rVV10": 2.33, "HSE06-D3(BJ)": 2.35, "rev-vdW-DF2": 2.22, "RPBE": 2.09}, {"member": "none", "r²SCAN+rVV10": 1.81, "HSE06-D3(BJ)": 1.72, "rev-vdW-DF2": 1.51, "RPBE": 1.36}], "agreement": {"margin": 0.03, "all methods but RPBE": {"on_each_member's_sign": {"agree": 2, "disagree": 0}, "on_each_pair's_order": {"agree": 1, "disagree": 0}}, "all methods": {"on_each_member's_sign": {"agree": 2, "disagree": 0}, "on_each_pair's_order": {"agree": 1, "disagree": 0}}, "HSE06-D3(BJ) against r²SCAN+rVV10": {"on_each_member's_sign": {"agree": 2, "disagree": 0}, "on_each_pair's_order": {"agree": 1, "disagree": 0}, "mean_difference": -0.035, "mean_absolute_difference_as_percent_of_the_mean_size": 2.7, "mean_absolute_difference_in_changes_between_members_as_percent_of_their_mean_size": 21.2}, "rev-vdW-DF2 against r²SCAN+rVV10": {"on_each_member's_sign": {"agree": 2, "disagree": 0}, "on_each_pair's_order": {"agree": 1, "disagree": 0}, "mean_difference": -0.205, "mean_absolute_difference_as_percent_of_the_mean_size": 9.9, "mean_absolute_difference_in_changes_between_members_as_percent_of_their_mean_size": 36.5}, "RPBE against r²SCAN+rVV10": {"on_each_member's_sign": {"agree": 2, "disagree": 0}, "on_each_pair's_order": {"agree": 1, "disagree": 0}, "mean_difference": -0.345, "mean_absolute_difference_as_percent_of_the_mean_size": 16.7, "mean_absolute_difference_in_changes_between_members_as_percent_of_their_mean_size": 40.4}}}]}